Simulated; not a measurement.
{"formula": "TbCoC", "space_group": "P4_2/mmc", "property": "orbital make-up of the electronic states", "method": {"name": "r²SCAN, with Löwdin's projections of the states", "program": "our DFT code", "known_error": "In our tests on 61 crystals, our DFT code and VASP agreed within 0.05 eV on a centre and 1 point on a share nine times in ten, but another choice of orbitals often changes a share by 10 to 60% of itself, and typically moves a centre by 0.1 eV, or by 0.3 for an early metal's d and 0.7 for a metal's p."}, "notes": ["Our DFT code projects the states on free atoms' orbitals, made orthogonal by Löwdin's method, and our own script averages over energy, so counts and shares are approximate.", "A shell's centre is the mean energy of the middle 80% of its filled states, over all its element's atoms, and its marks are the means around their 10% and 90% points. Its count includes its share of the bonds, so a formally empty shell has one too.", "Energies are from the Fermi level, and states are counted down to −12 eV, or −17 for Tb 5d and C 2p. A shell may have gaps between its marks, so its centre is a mean and needn't be a level. Weight in a distant band can pull a mark far out, and the centre too.", "Densities of states are of both spins, and are converged to about 5%, except beside narrow peaks and in dips. Those at the Fermi level are averaged over about 0.1 eV, so beside a steep edge they take in its tail.", "The rest of the states lies in shells that aren't named, such as most elements' outer s, or in no orbital, as between the atoms. Most metals' empty p shells aren't projected on, so their neighbours' counts and shares take in part of that weight.", "The d shell of Tb is wide enough to take in part of the neighbours' states, so its weight in the filled states and at the Fermi level can be too high.", "The remaining notes are on the crystal's structure and ground state.", "Tb is calculated as trivalent, with its 4f electrons held in the core, so their moment and levels are left out. Its PAW file is pslibrary's, regenerated with an added f projector that was set by agreement with VASP.", "r²SCAN can give a metal moments that are too large, or that the real one lacks, and can choose the wrong order."], "structure": {"cell": {"a": 3.634, "c": 6.982}, "sites": [["Tb", "2e", 0, 0, 0.25], ["Co", "2b", 0.5, 0.5, 0], ["C", "2c", 0, 0.5, 0]], "relaxed_in": "r²SCAN", "starting_structure": "a calculated one from the Materials Project"}, "values": {"filled_shells": {"Tb 5d": {"electrons_per_atom": 2.1, "centre_eV": null, "lower_mark_eV": null, "upper_mark_eV": -0.7}, "Co 3d": {"electrons_per_atom": 7.6, "centre_eV": -2.54, "lower_mark_eV": -4.6, "upper_mark_eV": -1.0}, "C 2p": {"electrons_per_atom": 3.4, "centre_eV": -3.31, "lower_mark_eV": -5.2, "upper_mark_eV": -1.4}}, "states_at_the_fermi_level_per_eV_per_atom": 0.23, "mean_states_per_eV_per_atom_in_ranges_from_the_fermi_level": {"−1.5 to 0 eV": 0.57, "−0.3 to 0 eV": 0.34, "0 to 0.3 eV": 0.33, "0 to 1.5 eV": 0.56}, "shares_at_the_fermi_level_percent": {"Co 3d": 72, "C 2p": 12, "Tb 5d": 11, "the rest": 4}, "states_at_the_fermi_level_per_eV_per_atom_of_its_element": {"Tb 5d": 0.077, "Co 3d": 0.49, "C 2p": 0.083}}, "ground_state": {"method": "r²SCAN", "program": "our DFT code", "energy_above_hull_meV_per_atom": 0, "magnetic_order_without_4f_moments": "antiferromagnetic"}, "notes_on_the_results": {"notes": ["Part of Tb 5d lies far down, among the s bands, which pull its lower mark down to −8.6 eV, and can pull its centre too, which comes out at −2.85 eV, so neither is given as a value.", "Within 1.5 eV of the Fermi level the density of states, per eV and atom and averaged over about 0.1 eV, is highest (1.29) at the lower end of that range. Within 1.5 eV of the Fermi level it is lowest (0.22) at +0.05 eV."]}, "run_times": {"this_property": ["Our DFT code, r²SCAN single point with density of states (24 atoms, 6×6×6 k-mesh, 10×10×10 k-mesh for the density of states, spin-polarised): 59 s on 16 vCPUs (AMD EPYC)."]}}